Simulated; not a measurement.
{"formula": "La4P3Cl", "space_group": "Cmmm", "property": "Bader charges", "method": {"name": "r²SCAN+rVV10, with Bader's analysis of the density", "program": "our DFT code", "known_error": "In our tests on over 100 crystals, our DFT code's and VASP's mean charges of an element differed by 0.01 e in the median, and by about 0.3 e at most, in perchlorates, where our DFT code's match a calculation with all the electrons."}, "notes": ["Sites are numbered by element in the order of the structure's list, and are given only where an element's atoms differ by 0.05 e or more.", "A Bader charge is not an oxidation state: in a salt it's usually smaller, and in an alloy it also counts how the atoms share the space.", "Our own script averages the atoms' charges, and gives any maximum of the density on a bond between two like atoms of a non-metal or metalloid to those atoms.", "Electrons between the atoms, as in an electride, count as an atom's unless the density has a maximum there."], "values": {"mean_charges_e": {"La": 1.61, "P": -1.83, "Cl": -0.93}, "charges_of_unlike_sites_e": {"La1": 1.58, "La2": 1.63}, "mean_basin_volumes_Å3": {"La": 23.1, "P": 32.3, "Cl": 27.2}}, "structure": {"cell": {"a": 8.509, "b": 11.988, "c": 4.239}, "sites": [["La", "4g", 0.2645, 0, 0], ["La", "4j", 0, 0.2558, 0.5], ["P", "2c", 0.5, 0, 0.5], ["P", "4e", 0.25, 0.25, 0], ["Cl", "2d", 0, 0, 0.5]], "relaxed_in": "r²SCAN+rVV10", "starting_structure": "a calculated one from the Alexandria database"}, "ground_state": {"method": "r²SCAN+rVV10", "program": "our DFT code", "energy_above_hull_meV_per_atom": 0, "magnetic_order": "none"}, "run_times": {"this_property": ["Our DFT code, r²SCAN+rVV10 single point with Bader charges (8 atoms, 384 k-points): 35 s on 4 vCPUs (Intel Xeon)."]}}